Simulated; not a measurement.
{"formula": "Sr2NiZn4Ga3", "space_group": "P-4m2", "property": "electric field gradients and quadrupole couplings", "method": {"name": "r²SCAN", "program": "our DFT code", "known_error": "In our tests on 74 crystals, 83 quadrupole couplings of various elements lay typically 10% from the measured ones, and within 25% four times in five, though small ones can be far off."}, "notes": ["The gradients are for atoms at rest. Vzz is the tensor's principal value of largest size. A coupling is the size of eQVzz/h, for the isotope's tabulated quadrupole moment Q (Stone, IAEA, INDC(NDS)-0833, 2021). A site's number counts its element's sites in the structure's order.", "The gradient at Ni is less sure than the known error says. In our repeats of gradients over 0.3 × 10²¹ V/m² that passed our other checks, our DFT code's and VASP's sizes differed by over a quarter at 17 of 48 sites of Ni and 12 of 44 of Ir, against 4% of all others.", "At Sr, Ni, Zn1, Zn2 and Zn3, a coarser mesh of k-points may change the gradient by up to a quarter, or by 0.04 × 10²¹ V/m² where it is small."], "caution": "Some of these results are doubtful; see the notes after them.", "structure": {"cell": {"a": 4.303, "c": 10.524}, "sites": [["Sr", "2g", 0, 0.5, 0.2438], ["Ni", "1a", 0, 0, 0], ["Zn", "1c", 0.5, 0.5, 0.5], ["Zn", "1d", 0, 0, 0.5], ["Zn", "2g", 0, 0.5, 0.8817], ["Ga", "1b", 0.5, 0.5, 0], ["Ga", "2g", 0, 0.5, 0.6353]], "relaxed_in": "r²SCAN", "starting_structure": "a calculated one from the Alexandria database"}, "values": {"sites": {"Sr": {"Vzz_1e21_V_per_m2": -0.93, "asymmetry": 0.8, "isotope": "87Sr", "quadrupole_coupling_size_MHz": 6.86, "highest_NQR_line_MHz": 1.08}, "Ni": {"Vzz_1e21_V_per_m2": 1.47, "asymmetry": 0.0, "isotope": "61Ni", "quadrupole_coupling_size_MHz": 5.74, "highest_NQR_line_MHz": 2.87}, "Zn1": {"Vzz_1e21_V_per_m2": -2.13, "asymmetry": 0.0, "isotope": "67Zn", "quadrupole_coupling_size_MHz": 6.28, "highest_NQR_line_MHz": 1.88}, "Zn2": {"Vzz_1e21_V_per_m2": -1.83, "asymmetry": 0.0, "isotope": "67Zn", "quadrupole_coupling_size_MHz": 5.4, "highest_NQR_line_MHz": 1.62}, "Zn3": {"Vzz_1e21_V_per_m2": 0.92, "asymmetry": 0.48, "isotope": "67Zn", "quadrupole_coupling_size_MHz": 2.72, "highest_NQR_line_MHz": 0.784}, "Ga1": {"Vzz_1e21_V_per_m2": -0.61, "asymmetry": 0.0, "Vzz_axis": "along c", "isotope": "69Ga", "quadrupole_coupling_size_MHz": 2.52, "highest_NQR_line_MHz": 1.26}, "Ga2": {"Vzz_1e21_V_per_m2": 1.37, "asymmetry": 0.29, "Vzz_axis": "along c (towards a neighbouring Zn)", "isotope": "69Ga", "quadrupole_coupling_size_MHz": 5.67, "highest_NQR_line_MHz": 2.87}}}, "ground_state": {"method": "r²SCAN", "program": "our DFT code", "energy_above_hull_meV_per_atom": 86, "magnetic_order": "none"}, "notes_on_the_results": {"notes": ["At Ga1, a coarser mesh of k-points changes the gradient by 17%.", "At Ga2, a coarser mesh of k-points changes the gradient by 7%.", "By Löwdin's projections, Ga1's p orbital along the axis of Vzz holds 0.98 electrons, and the two across it 1.02 each on average; Ga2's p orbital along the axis of Vzz holds 0.99 electrons, and the two across it 1.00 each on average. These counts move charge from anions to cations, so they compare only between sites with like neighbours, and to about 0.03 electron. In our tests an imbalance of under 0.2 electron followed the gradient poorly."]}, "run_times": {"this_property": ["Our DFT code, r²SCAN single point with electric field gradients (10 atoms, 2,000 k-points): 42 s on 16 vCPUs (Intel Xeon).", "Our DFT code, r²SCAN single point with electric field gradients (10 atoms, 968 k-points): 92 s on 4 vCPUs (Intel Xeon).", "Our DFT code, r²SCAN single point (10 atoms, 432 k-points): 70 s on 4 vCPUs (Intel Xeon).", "Together these used 22 vCPU-minutes."]}}